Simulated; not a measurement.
{"formula": "C14H9N3O3", "space_group": "P2_1", "property": "orbital make-up of the electronic states", "method": {"name": "r²SCAN+rVV10, with Löwdin's projections of the states", "program": "our DFT code", "known_error": "In our tests on 61 crystals, our DFT code and VASP agreed within 0.05 eV on a centre and 1 point on a share nine times in ten, but another choice of orbitals often changes a share by 10 to 60% of itself, and typically moves a centre by 0.1 eV, or by 0.3 for an early metal's d and 0.7 for a metal's p."}, "notes": ["Our DFT code projects the states on free atoms' orbitals, made orthogonal by Löwdin's method, and our own script averages over energy, so counts and shares are approximate.", "A shell's centre is the mean energy of the middle 80% of its filled states, over all its element's atoms, and its marks are the means around their 10% and 90% points. Its count includes its share of the bonds, so a formally empty shell has one too.", "What a shell has below the lowest energy that is counted, as in the 2s bands of N, O and F, is left out, so its count can be short.", "Energies are from the valence-band top, and states are counted down to −12 eV. A shell may have gaps between its marks, so its centre is a mean and needn't be a level. Weight in a distant band can pull a mark far out, and the centre too.", "The shares of the highest filled and the lowest empty state are means over any states that are degenerate with them. Those within 0.3 eV can differ, since a flatter band nearby can outweigh that state.", "The rest of the states lies in shells that aren't named, such as most elements' outer s, or in no orbital, as between the atoms.", "The remaining notes are on the crystal's structure and ground state.", "In a crystal of molecules, the gap in r²SCAN+rVV10 was typically 35 to 45% narrower than by G₀W₀ in our tests."], "structure": {"cell": {"a": 5.874, "b": 5.417, "c": 17.93, "beta": 93.38}, "sites": [["C", "2a", 0.0288, -0.0058, 0.4116], ["C", "2a", 0.0514, 0.1642, 0.3555], ["C", "2a", 0.0729, 0.9872, 0.1712], ["C", "2a", 0.0778, 0.1114, 0.8857], ["C", "2a", 0.0884, 0.302, 0.8341], ["C", "2a", 0.1028, 0.6038, 0.0676], ["C", "2a", 0.1209, 0.8404, 0.6602], ["C", "2a", 0.1624, 0.5, 0.5445], ["C", "2a", 0.2529, 0.9698, 0.1247], ["C", "2a", 0.2701, 0.1534, 0.7303], ["C", "2a", 0.2726, 0.782, 0.0729], ["C", "2a", 0.3144, 0.8463, 0.6159], ["C", "2a", 0.3309, 0.6738, 0.5577], ["C", "2a", 0.4628, 0.1657, 0.6858], ["H", "2a", 0.0592, 0.1405, 0.2093], ["H", "2a", 0.1125, 0.4564, 0.027], ["H", "2a", 0.1597, 0.8556, 0.4227], ["H", "2a", 0.2011, 0.1695, 0.3231], ["H", "2a", 0.1747, 0.3685, 0.4994], ["H", "2a", 0.2086, 0.9703, 0.8885], ["H", "2a", 0.4165, 0.7763, 0.0382], ["H", "2a", 0.4034, 0.7999, 0.3009], ["H", "2a", 0.4773, 0.6816, 0.5236], ["O", "2a", 0.27, 0.3164, 0.7881], ["O", "2a", 0.4325, 0.2982, 0.1849], ["O", "2a", 0.4258, 0.6581, 0.9155], ["N", "2a", 0.1022, 1.0006, 0.7181], ["N", "2a", 0.4314, 0.1552, 0.1321], ["N", "2a", 0.4836, 0.0163, 0.6297]], "relaxed_in": "r²SCAN+rVV10", "starting_structure": "a measured one from the Crystallography Open Database"}, "values": {"filled_shells": {"C 2p": {"electrons_per_atom": 2.7, "centre_eV": -4.8, "lower_mark_eV": -9.5, "upper_mark_eV": -0.7}, "H 1s": {"electrons_per_atom": 0.7, "centre_eV": -5.64, "lower_mark_eV": -9.6, "upper_mark_eV": -3.1}, "O 2p": {"electrons_per_atom": 4.3, "centre_eV": -4.13, "lower_mark_eV": -8.8, "upper_mark_eV": -1.4}, "N 2p": {"electrons_per_atom": 3.0, "centre_eV": -4.5, "lower_mark_eV": -9.2, "upper_mark_eV": -0.4}}, "shares_within_0.3_eV_of_the_valence_band_top_percent": {"C 2p": 59, "N 2p": 26, "O 2p": 8, "H 1s": 2, "the rest": 6}, "shares_within_0.3_eV_of_the_conduction_band_bottom_percent": {"O 2p": 42, "C 2p": 29, "N 2p": 26, "the rest": 3}, "shares_of_the_highest_filled_state_percent": {"C 2p": 73, "O 2p": 15, "N 2p": 9, "the rest": 2}, "shares_of_the_lowest_empty_state_percent": {"O 2p": 40, "C 2p": 32, "N 2p": 25, "the rest": 3}}, "ground_state": {"method": "r²SCAN+rVV10", "program": "our DFT code", "energy_above_hull_meV_per_atom": 372, "magnetic_order": "none"}, "run_times": {"this_property": ["Our DFT code, r²SCAN+rVV10 single point with density of states (58 atoms, 75 k-points, 400-point k-mesh for the density of states): 4.7 min on 16 vCPUs (Intel Xeon)."]}}